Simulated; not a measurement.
{"formula": "Ni6Zn5Al", "space_group": "P2/m", "property": "plasma frequency and Fermi velocity", "method": {"name": "r²SCAN", "program": "The DFT code and BoltzTraP2 26.3.1", "known_error": "In our tests on 28 metals, its plasma frequencies missed the measured ones by 13% in the median and were mostly too high, most of all in the magnets Fe and FeSn, at 1.7 and 2.6 times the measured."}, "notes": ["BoltzTraP2 interpolated the bands from 3023 irreducible k-points. The sums over the Fermi surface are at 300 K, without spin–orbit coupling. The plasma frequency is Drude's, unscreened. All electrons are taken to have one mean free path λ, which isn't calculated. Correlations that make electrons heavier are left out."], "values": {"plasma_frequency_eV": 6.1, "rms_fermi_velocity_1e5_m_per_s": 7.66, "resistivity_times_mean_free_path_1e-16_ohm_m2": 10.7, "lowest_plasma_frequency_eV": 5.15, "highest_plasma_frequency_eV": 7.64, "resistivity_times_mean_free_path_along_best_axis_1e-16_ohm_m2": 6.97, "resistivity_times_mean_free_path_along_worst_axis_1e-16_ohm_m2": 14.6}, "structure": {"cell": {"a": 4.191, "b": 5.367, "c": 6.258, "beta": 98.76}, "sites": [["Ni", "2i", 0, 0.2524, 0], ["Ni", "4o", 0.3401, 0.2507, 0.6692], ["Zn", "1d", 0.5, 0, 0], ["Zn", "2m", 0.1617, 0, 0.3337], ["Zn", "2n", 0.1617, 0.5, 0.3358], ["Al", "1e", 0.5, 0.5, 0]], "relaxed_in": "r²SCAN", "starting_structure": "a calculated one from the Alexandria database"}, "ground_state": {"method": "r²SCAN", "program": "dft", "energy_above_hull_meV_per_atom": 0, "magnetic_order": "none"}, "notes_on_the_results": {"notes": ["The plasma frequency is 7.64 eV at 25° from [101], 5.17 at 3° from [10−1] and 5.15 along b, with a root mean square of 6.10. On their own k-mesh, these sums have 0.28 states per eV and atom at the Fermi level.", "The resistivity times λ is 6.97 × 10⁻¹⁶ Ω m² at 26° from [101], 14.5 at 3° from [10−1] and 14.6 along b, with a harmonic mean of 10.7."]}, "run_times": {"this_property": ["r²SCAN single point with band energies, 10 runs (12 atoms, 320 k-points): from 14 s (bands at 158 k-points) to 34 s (bands at 1,008 k-points) on 16 vCPUs (AMD EPYC), summing to 4.1 min.", "BoltzTraP2, band interpolation and Boltzmann transport, 4 runs (12 atoms, 9 bands): from 9 s (158 irreducible k-points) to 61 s (3,023 irreducible k-points) on 4 vCPUs (AMD EPYC), summing to 95 s.", "Together these used 72 vCPU-minutes."]}}